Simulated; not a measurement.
{"formula": "LaPd2F11", "space_group": "I4/mcm", "property": "band gap under pressure", "method": {"name": "r²SCAN, from cells of slightly less and more volume with the shape and atoms relaxed, at 0 K", "program": "dft", "known_error": "In our tests of r²SCAN on nine mostly stiff crystals without moments, the gap's dE/d ln V was on average 1.0 eV from the measured one and its dE/dP 7 meV per GPa, though a soft crystal's error per GPa can be many times that."}, "notes": ["The remaining notes are on the crystal's structure and ground state.", "In our tests on compounds of Rh, Ir, Pd, Pt or Au with oxygen or a halogen, the gap in r²SCAN was typically 30 to 50% narrower than HSE06's, which may itself be too wide."], "caution": "Some of these results are doubtful; see the notes after them.", "values": {"gap_slope_with_pressure_meV_per_GPa": 6.8, "gap_slope_with_log_volume_eV": -0.52, "least_direct_gap_slope_with_log_volume_eV": -0.71, "hydrostatic_bulk_modulus_GPa": 76.5}, "structure": {"cell": {"a": 8.854, "c": 10.562}, "sites": [["La", "4a", 0, 0, 0.25], ["Pd", "8h", 0.1615, 0.6615, 0], ["F", "4d", 0, 0.5, 0], ["F", "8h", 0.3082, 0.8082, 0], ["F", "32m", 0.0589, 0.2257, 0.3708]], "relaxed_in": "r²SCAN", "starting_structure": "a calculated one from the Alexandria database"}, "ground_state": {"method": "r²SCAN", "program": "dft", "energy_above_hull_meV_per_atom": 29, "band_gap_eV": 1.74, "magnetic_order": "none"}, "notes_on_the_results": {"notes": ["With 2% less and more volume (steps of 0.02 in ln V), and the shape and atoms relaxed, the pressure changes by +1.60 and −1.46 GPa, which is a bulk modulus of 76.5 GPa. Each 1% of volume changes a by 0.27% and c by 0.47%.", "The r²SCAN gap changes by +10 meV when squeezed and by −11 meV when stretched, so dE/d ln V is −0.52 eV and dE/dP is 6.8 meV per GPa.", "The least direct gap changes by +14 meV when squeezed and by −15 meV when stretched, so its dE/d ln V is −0.71 eV and its dE/dP is 9.3 meV per GPa.", "A slope of under 1 eV in the volume is within the method's error, so even its sign is unsure."]}, "run_times": {"this_property": ["r²SCAN relaxation in a fixed cell, 5 runs (28 atoms, 5×5×5 k-mesh): from 14 s (1 step) to 23 s (4 steps) on 16 vCPUs, summing to 86 s.", "r²SCAN single point with band energies, 3 runs (28 atoms, 3×3×3 k-mesh, bands at 32 k-points): 10 to 11 s each on 16 vCPUs (AMD EPYC), summing to 31 s.", "Together these used 31 vCPU-minutes."]}}